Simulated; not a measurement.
{"material": "amorphous SiO₂/largely crystalline HfO₂ with an oxide layer of 75% Li and 25% Mo", "family": "dipole layers between amorphous silica and largely crystalline hafnia", "design": {"dopant": "Mo", "codopant": "Li", "share": 75}, "added_cations_1e14_per_cm2": {"Li": 5.44, "Mo": 1.81}, "method": "Learned potentials made this structure. NEP89 quenched the two films, and PET-MAD relaxed them, and then, with every mass set to 25 u, melted the middle of the stack at 5000 K, held it at 3200 K for 4.5 ps, cooled it to 1400 K in 9 ps and then to 100 K, and relaxed it. r²SCAN at 500 eV (PAW, Γ point, dipole correction) then relaxed it for up to 12 steps, towards 0.12 eV/Å. Atoms tagged 0 stayed where the potentials put them, and those tagged 2 moved as one body. The undoped stacks' and crystalline oxides' values were calculated beforehand in the DFT code, with the same PAW files. A threshold shift is the vacuum step of a blank, which is the same stack with a layer of HfO₂, less this stack's.", "check_against_measurements": "This method missed its check: for six elements, differences between mean shifts were 0.32 V off, where 0.25 was allowed and predicting no change gives 0.44. That supports a large change's direction, and not its size. The other quantities are unchecked. No measured shift was compared for Li. No measured shift was compared for Mo.", "limits": "There is no silicon channel, gate metal or fixed charge, and the layer was put at the interface by hand. The potentials have no explicit long-range electrostatics. PET-MAD's energies favour large dipoles more than r²SCAN's do, so it probably exaggerates differences between layers. The slab's free faces can set its gap. The melt's height is fixed by an assumed volume for each oxide, which the added thickness mostly repeats.", "note": "This is one small glass. Its step scatters from glass to glass by 0.6 to 1.2 V, depending on the layer, so only the mean of many is a prediction. A state's shares are as the DFT code divides it among the atoms, and another division would give other shares.", "zero_of_the_shifts": "The blank only adds HfO₂ to HfO₂, which should shift nothing, yet its vacuum step lies 0.26 ± 0.05 V from that of the stack with no layer, for an unknown cause. So the zero of these shifts is unsure by about that much, and those from the blank were mostly more negative than the measured ones.", "threshold_shift_of_all_cells_V": {"mean": -0.818, "standard_error": 0.082, "cells": 128, "mean_from_the_stack_with_no_layer": -0.553}, "r2SCAN": {"vacuum_step_hafnia_less_silica_eV": -0.159, "slab_gap_eV": 2.577, "highest_filled_state_shares": {"O": 0.95, "Si": 0.0, "Hf": 0.05, "Li": 0.0, "Mo": 0.0}, "lowest_empty_state_shares": {"O": 0.41, "Si": 0.01, "Hf": 0.01, "Li": 0.01, "Mo": 0.55}, "threshold_shift_V": -1.117, "largest_force_left_eV_per_angstrom": 0.119, "dopants": {"Li": {"effective_coordination_number": 3.09, "oxygen_bond_angstrom": 1.916, "share_of_its_oxygens_on_Si": 0.5, "share_of_its_oxygens_on_Hf": 0.5}, "Mo": {"effective_coordination_number": 3.83, "oxygen_bond_angstrom": 1.756, "share_of_its_oxygens_on_Si": 0.25, "share_of_its_oxygens_on_Hf": 0.38}}, "Si_O_Si_bridges": 45, "oxygens_on_one_Si": 7, "O_O_bonds": 0}, "structure_from_the_learned_potentials": {"cell_angstrom": [10.5, 10.5, 28.0], "elements": "O O O O O O Si O Si Si Si O O O O O Si Si Si O O O O O O Si Si Si O O O Si O O O O Si O O O O Si O O O O Si Si O O Si Si O O Si O O O O O Si Si Si Si O O O Si O O O Si O O Hf O O Hf Hf Hf O O O Hf O O O O Hf O O O Hf O O Hf O O O O Hf O Hf O O Hf O O O O O O Hf Hf Hf O Hf Hf O O O Hf Hf O Hf O O O Hf O Hf O O O O O O O O Hf Hf O O Hf Li Li O O O Li O Li O Mo Li Li O O O Mo O", "tags": "01000110010010111010110110011101111010000110111101110000110000011010101022221112112112212212212122211122122221112211111112221112121121212122221111111111111111111", "positions_angstrom": [[2.609, 7.785, 8.081], [7.259, 5.294, 12.111], [5.663, 5.964, 8.297], [4.306, 8.141, 6.132], [8.296, 1.01, 5.969], [8.004, 7.912, 11.916], [9.796, 2.447, 11.335], [8.242, 5.737, 7.292], [5.286, 4.387, 8.231], [0.493, 6.312, 13.61], [10.488, 8.053, 6.246], [6.395, 3.799, 7.222], [3.602, 2.698, 11.447], [2.153, 3.563, 5.512], [5.021, 3.96, 9.771], [0.789, 9.521, 9.607], [3.573, 4.039, 10.532], [8.825, 5.439, 5.806], [1.314, 8.014, 9.077], [3.838, 4.085, 7.569], [5.314, 1.072, 10.174], [3.321, 5.486, 11.245], [0.274, 1.742, 5.802], [8.475, 3.002, 12.038], [6.2, 9.358, 13.965], [6.728, 1.001, 6.299], [0.624, 3.317, 6.046], [5.163, 9.343, 12.725], [7.545, 7.082, 9.629], [9.715, 1.009, 10.581], [6.477, 1.127, 7.927], [5.944, 0.1, 9.056], [1.63, 6.89, 12.606], [7.156, 9.691, 9.731], [5.996, 2.765, 12.256], [6.797, 8.0, 7.316], [1.007, 3.218, 9.084], [1.538, 8.068, 5.728], [9.853, 0.628, 7.997], [2.889, 5.972, 6.057], [6.051, 10.086, 5.875], [2.22, 6.692, 11.089], [1.324, 1.636, 9.22], [4.785, 4.361, 5.152], [3.915, 8.611, 13.433], [2.289, 4.0, 9.582], [4.928, 1.75, 11.586], [0.178, 0.471, 9.356], [9.567, 6.902, 5.508], [10.309, 3.565, 10.217], [7.082, 8.321, 10.631], [8.088, 6.547, 12.819], [9.976, 4.324, 5.476], [4.895, 9.647, 8.197], [7.15, 6.618, 8.11], [6.222, 2.207, 5.315], [2.606, 8.143, 10.564], [0.949, 6.56, 9.992], [7.487, 4.775, 5.043], [0.604, 3.731, 7.601], [3.409, 4.463, 6.035], [5.507, 8.925, 6.878], [6.265, 3.812, 5.601], [7.193, 3.756, 12.714], [5.628, 8.582, 11.358], [0.049, 7.833, 7.898], [0.345, 7.237, 14.894], [2.859, 7.511, 6.497], [9.68, 6.106, 12.648], [9.984, 9.557, 5.897], [3.771, 10.458, 15.658], [9.77, 0.587, 6.39], [8.884, 3.579, 20.943], [1.891, 8.83, 20.95], [7.134, 10.244, 21.428], [3.634, 1.184, 22.957], [0.11, 4.828, 19.317], [3.487, 0.353, 17.606], [1.644, 3.74, 18.596], [5.386, 2.331, 22.531], [5.024, 1.676, 17.933], [8.429, 4.664, 16.82], [3.639, 8.875, 22.908], [0.253, 0.657, 17.707], [9.283, 0.006, 13.525], [1.887, 6.108, 21.14], [7.137, 6.435, 22.952], [8.872, 10.262, 17.371], [7.136, 4.994, 21.427], [1.886, 3.58, 20.946], [10.269, 2.605, 18.143], [5.389, 3.577, 20.944], [3.635, 10.243, 21.431], [3.169, 7.642, 16.14], [8.886, 8.828, 20.946], [6.954, 5.418, 15.775], [0.137, 6.434, 22.954], [5.384, 0.856, 21.142], [7.136, 1.185, 22.953], [5.512, 4.529, 17.045], [1.172, 7.623, 16.681], [4.183, 7.136, 18.741], [8.885, 2.332, 22.528], [3.637, 3.626, 22.902], [5.593, 6.922, 16.131], [1.888, 7.579, 22.532], [1.886, 0.858, 21.142], [0.135, 1.186, 22.955], [3.638, 6.433, 22.953], [1.897, 3.434, 16.506], [7.338, 7.542, 18.603], [3.625, 4.36, 18.951], [0.136, 10.245, 21.431], [3.636, 4.994, 21.426], [8.889, 8.787, 18.835], [1.903, 5.815, 17.415], [5.575, 3.469, 18.771], [4.737, 8.709, 15.397], [7.06, 4.78, 19.358], [10.248, 7.64, 18.01], [7.427, 2.436, 18.452], [5.387, 7.58, 22.528], [1.886, 2.331, 22.53], [0.135, 8.876, 22.906], [5.658, 8.484, 18.911], [3.8, 9.812, 19.255], [5.594, 9.564, 17.164], [8.886, 0.855, 21.14], [3.953, 5.974, 17.196], [5.384, 8.828, 20.943], [6.955, 0.73, 17.457], [7.091, 10.06, 19.331], [5.387, 6.106, 21.138], [2.102, 1.648, 18.267], [7.133, 8.877, 22.903], [3.702, 4.948, 15.028], [7.136, 3.628, 22.904], [7.316, 1.296, 15.69], [0.133, 3.627, 22.901], [0.136, 4.995, 21.428], [8.887, 7.58, 22.531], [8.887, 6.107, 21.14], [10.478, 10.176, 19.377], [8.821, 3.962, 18.686], [2.646, 8.227, 19.388], [9.871, 5.659, 10.532], [0.334, 2.246, 12.585], [1.592, 9.652, 17.171], [0.219, 1.309, 15.521], [3.32, 0.61, 14.02], [7.709, 6.669, 14.351], [7.561, 0.019, 14.43], [7.198, 3.94, 14.324], [0.256, 0.824, 13.821], [8.229, 2.848, 15.588], [2.321, 8.811, 12.47], [0.933, 4.782, 14.03], [1.575, 10.246, 13.475], [4.652, 0.434, 12.515], [2.329, 3.898, 14.888], [2.715, 2.424, 14.081]]}, "structure_after_r2SCAN": {"cell_angstrom": [10.5, 10.5, 28.0], "elements": "O O O O O O Si O Si Si Si O O O O O Si Si Si O O O O O O Si Si Si O O O Si O O O O Si O O O O Si O O O O Si Si O O Si Si O O Si O O O O O Si Si Si Si O O O Si O O O Si O O Hf O O Hf Hf Hf O O O Hf O O O O Hf O O O Hf O O Hf O O O O Hf O Hf O O Hf O O O O O O Hf Hf Hf O Hf Hf O O O Hf Hf O Hf O O O Hf O Hf O O O O O O O O Hf Hf O O Hf Li Li O O O Li O Li O Mo Li Li O O O Mo O", "tags": "01000110010010111010110110011101111010000110111101110000110000011010101022221112112112212212212122211122122221112211111112221112121121212122221111111111111111111", "positions_angstrom": [[2.609, 7.785, 8.081], [7.179, 5.24, 12.105], [5.663, 5.964, 8.297], [4.306, 8.141, 6.132], [8.296, 1.01, 5.969], [7.996, 7.84, 11.905], [9.759, 2.4, 11.305], [8.242, 5.737, 7.292], [5.286, 4.387, 8.231], [0.475, 6.139, 13.528], [10.488, 8.053, 6.246], [6.395, 3.799, 7.222], [3.597, 2.62, 11.408], [2.153, 3.563, 5.512], [5.039, 3.92, 9.756], [0.77, 9.481, 9.612], [3.587, 3.97, 10.511], [8.825, 5.439, 5.806], [1.318, 7.98, 9.085], [3.838, 4.085, 7.569], [5.352, 1.045, 10.176], [3.333, 5.423, 11.202], [0.274, 1.742, 5.802], [8.414, 2.968, 11.934], [6.204, 9.185, 13.851], [6.728, 1.001, 6.299], [0.624, 3.317, 6.046], [5.138, 9.222, 12.646], [7.575, 7.056, 9.612], [9.684, 0.968, 10.549], [6.477, 1.127, 7.927], [5.966, 0.08, 9.056], [1.59, 6.767, 12.535], [7.185, 9.663, 9.718], [5.955, 2.691, 12.291], [6.797, 8.0, 7.316], [1.011, 3.171, 9.074], [1.538, 8.068, 5.728], [9.853, 0.628, 7.997], [2.889, 5.972, 6.057], [6.051, 10.086, 5.875], [2.206, 6.599, 11.034], [1.326, 1.588, 9.208], [4.785, 4.361, 5.152], [3.904, 8.448, 13.316], [2.306, 3.932, 9.558], [4.913, 1.67, 11.596], [0.171, 0.431, 9.352], [9.567, 6.902, 5.508], [10.314, 3.513, 10.198], [7.1, 8.281, 10.613], [8.082, 6.458, 12.79], [9.976, 4.324, 5.476], [4.895, 9.647, 8.197], [7.15, 6.618, 8.11], [6.222, 2.207, 5.315], [2.57, 8.07, 10.536], [0.951, 6.478, 9.922], [7.487, 4.775, 5.043], [0.604, 3.731, 7.601], [3.409, 4.463, 6.035], [5.507, 8.925, 6.878], [6.265, 3.812, 5.601], [7.16, 3.694, 12.692], [5.614, 8.503, 11.26], [0.049, 7.833, 7.898], [0.319, 7.052, 14.817], [2.859, 7.511, 6.497], [9.656, 5.961, 12.555], [9.984, 9.557, 5.897], [3.805, 10.229, 15.55], [9.77, 0.587, 6.39], [8.976, 3.297, 20.814], [1.983, 8.548, 20.821], [7.226, 9.962, 21.299], [3.726, 0.902, 22.828], [0.203, 4.556, 19.191], [3.574, 0.128, 17.503], [1.726, 3.458, 18.498], [5.478, 2.049, 22.402], [5.102, 1.448, 17.798], [8.552, 4.416, 16.731], [3.732, 8.594, 22.779], [0.316, 0.383, 17.587], [9.288, -0.162, 13.365], [1.979, 5.826, 21.011], [7.229, 6.153, 22.823], [8.948, 9.991, 17.233], [7.228, 4.712, 21.298], [1.979, 3.299, 20.816], [10.346, 2.312, 18.053], [5.481, 3.295, 20.815], [3.727, 9.961, 21.302], [3.213, 7.385, 15.972], [8.978, 8.546, 20.817], [7.081, 5.291, 15.779], [0.229, 6.153, 22.825], [5.476, 0.575, 21.013], [7.228, 0.904, 22.824], [5.623, 4.327, 16.934], [1.228, 7.376, 16.577], [4.236, 6.897, 18.605], [8.977, 2.05, 22.399], [3.729, 3.344, 22.773], [5.644, 6.733, 16.043], [1.98, 7.298, 22.403], [1.978, 0.576, 21.013], [0.227, 0.904, 22.826], [3.73, 6.151, 22.824], [1.842, 3.202, 16.376], [7.399, 7.288, 18.387], [3.709, 4.095, 18.8], [0.228, 9.963, 21.302], [3.728, 4.712, 21.297], [8.958, 8.521, 18.705], [1.974, 5.576, 17.269], [5.666, 3.226, 18.648], [4.767, 8.488, 15.293], [7.156, 4.519, 19.232], [10.316, 7.362, 17.904], [7.504, 2.172, 18.329], [5.479, 7.298, 22.399], [1.978, 2.049, 22.401], [0.227, 8.594, 22.777], [5.727, 8.229, 18.773], [3.892, 9.569, 19.133], [5.638, 9.34, 17.035], [8.978, 0.573, 21.011], [4.018, 5.733, 17.061], [5.476, 8.547, 20.814], [7.027, 0.482, 17.339], [7.174, 9.785, 19.192], [5.479, 5.824, 21.009], [2.188, 1.41, 18.136], [7.226, 8.595, 22.774], [3.737, 4.681, 14.946], [7.228, 3.346, 22.775], [7.394, 1.068, 15.578], [0.225, 3.346, 22.772], [0.228, 4.714, 21.298], [8.979, 7.298, 22.402], [8.979, 5.825, 21.011], [10.55, 9.904, 19.244], [8.92, 3.675, 18.597], [2.72, 8.016, 19.233], [9.881, 5.562, 10.494], [0.263, 2.176, 12.572], [1.671, 9.384, 17.074], [0.24, 1.054, 15.418], [3.281, 0.413, 13.971], [7.796, 6.579, 14.341], [7.637, -0.251, 14.357], [7.247, 3.845, 14.295], [0.247, 0.663, 13.703], [8.214, 2.678, 15.532], [2.294, 8.66, 12.432], [0.946, 4.62, 13.916], [1.579, 10.119, 13.307], [4.634, 0.32, 12.468], [2.323, 3.691, 14.782], [2.682, 2.219, 13.953]]}, "run_times": ["melt and quench of 2 cells with the learned potential PET-MAD, 64 runs (161 atoms): 2,026 to 5,312 s each on 4 vCPUs (AMD EPYC, Intel Xeon).", "r²SCAN relaxation, 128 runs (161 atoms): 101 to 1,311 s each on 16 vCPUs (AMD EPYC, Intel Xeon).", "HSE06 single point, 4 runs (161 atoms): 416 to 1,036 s each on 16 vCPUs (AMD EPYC, Intel Xeon)."]}